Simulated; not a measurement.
{"formula": "CuMnGaS4", "space_group": "P4_122", "property": "relaxed structure and formation energy", "method": {"name": "r²SCAN", "program": "dft", "known_error": "On compounds other than oxides and halides in our tests, it missed measured formation enthalpies by 0.06 eV per atom and volumes by 1.6% on average. Its competing phases and elements may have used any of our builds. Put on one zero, their energies agreed within 0.13 meV per atom in nine of ten, but about one magnetic run in fifty ended in another state."}, "notes": ["A learned potential took the relaxation's first steps, and DFT finished it. No distortion of lower symmetry was looked for, except any that an order of spins or orbitals brings, so the crystal may be unstable against one.", "The hull is built from a list of measured and predicted phases of these elements, in the same method. Most of those were relaxed by a learned potential and then loosely by DFT, which in a few left the potential's cell as it was.", "In our tests the cohesive energies of 22 transition metals missed by 0.4 eV per atom on average, and a compound carries its elements' errors in proportion.", "A label such as S1 counts that element's sites, in the structure's order.", "Our list of phases has no other structure of this formula, so none was compared.", "Its gap is called direct or indirect in the zone of the magnetic cell, which is twice as large as the crystal's primitive cell and folds its bands.", "r²SCAN can choose the wrong magnetic order, or give one to a crystal that really has none."], "caution": "Some of these results are doubtful; see the notes after them.", "structure": {"cell": {"a": 7.012, "c": 9.856}, "sites": [["Cu", "4c", 0.2487, 0.2487, 0.375], ["Mn", "4a", 0, 0.2438, 0], ["Ga", "4b", 0.5, 0.2525, 0], ["S", "8d", 0.0108, 0.2427, 0.7611], ["S", "8d", 0.2411, 0.4818, 0.9972]], "relaxed_in": "r²SCAN", "before_relaxation": {"source": "a calculated one from the Open Quantum Materials Database", "space_group": "P4_122", "cell": {"a": 7.047, "c": 9.826}, "sites": [["Cu", "4c", 0.2499, 0.2499, 0.375], ["Mn", "4a", 0, 0.2405, 0], ["Ga", "4b", 0.5, 0.2513, 0], ["S", "8d", 0.0113, 0.24, 0.7613], ["S", "8d", 0.2383, 0.4781, 0.9988]]}}, "values": {"formation_energy_eV_per_atom": -0.707, "energy_above_hull_meV_per_atom": 36, "cohesive_energy_eV_per_atom": 3.82, "band_gap_eV": 0.43, "gap_is_direct": false, "least_direct_gap_eV": 0.6, "density_g_per_cm3": 4.34, "volume_Å3_per_atom": 17.31, "magnetic_order": "antiferromagnetic", "kind_of_order_is_decided_in_this_method": true, "net_moment_μB_per_formula_unit": 0.0, "dimensions_of_bonding": 3, "is_polar": false, "nearest_neighbours_Å": {"Cu–S": 2.26, "Mn–S": 2.36, "Ga–S": 2.43}, "neighbours": {"Cu": "4 S (2 at 2.26 and 2 at 2.27 Å) [CuS₄ tetrahedron]", "Mn": "6 S (4 at 2.36 and 2 at 2.38 Å) [MnS₆ octahedron, angles 86 to 94°]", "Ga": "6 S (2 at 2.43, 2 at 2.44 and 2 at 2.48 Å) [GaS₆ octahedron, angles 84 to 97°]", "S1": "1 Cu at 2.26 Å, 2 Mn at 2.36 Å and 1 Ga at 2.48 Å", "S2": "1 Cu at 2.27 Å, 1 Mn at 2.38 Å and 2 Ga at 2.43 and 2.44 Å"}, "shortest_distances_of_other_pairs_Å": {"Mn–Mn": 3.45, "Ga–Ga": 3.48, "Mn–Ga": 3.51}, "lowest_mixture_of_other_formulas": [{"formula": "CuMn2S4", "space_group": "Fd-3m", "share_of_atoms": 0.5, "formation_energy_eV_per_atom": -0.788, "structure_is_by_analogy": true}, {"formula": "CuGa5S8", "space_group": "C2", "share_of_atoms": 0.25, "formation_energy_eV_per_atom": -0.787, "structure_is_by_analogy": true}, {"formula": "CuGaS2", "space_group": "I-42d", "share_of_atoms": 0.214, "formation_energy_eV_per_atom": -0.712, "structure_is_from": "the Materials Project"}, {"formula": "S", "share_of_atoms": 0.036}], "energy_above_that_mixture_meV_per_atom": 36}, "notes_on_the_results": {"notes": ["Through its 4 S, Cu shares corners with 6 Mn and 6 Ga. Through its 6 S, Mn shares edges with 2 Mn and 4 Ga, and corners with 6 Cu. Through its 6 S, Ga shares edges with 4 Mn and 2 Ga, and corners with 6 Cu.", "The formation energy is relative to fcc Cu, antiferromagnetic δ-Mn (lower in r²SCAN than its usual form), α-Ga and orthorhombic S₈.", "Without a U, the gap in r²SCAN of a compound with moments on an open d shell can be several times too narrow."]}, "run_times": {"relaxation_and_ground_state": ["The learned potential PET-OMat, first guess at the structure, which DFT may not use (28 atoms): 10 s on 4 vCPUs (AMD EPYC).", "r²SCAN single point, 2 runs (28 atoms, 36 k-points, spin-polarised): 45 s (light settings) and 46 s on 4 vCPUs (AMD EPYC).", "r²SCAN single point, 12 runs (spin-polarised): from 15 s (28 atoms, 36 k-points, light settings) to 88 s (56 atoms, 32 k-points, light settings) on 16 vCPUs (AMD EPYC), summing to 6.8 min.", "r²SCAN relaxation, 2 runs (spin-polarised): 25 s (28 atoms, 36 k-points, 5 steps) and 43 s (56 atoms, 3×3×3 k-mesh, 4 steps) on 16 vCPUs (AMD EPYC).", "r²SCAN single point with band energies, 2 runs (56 atoms, 48 k-points, spin-polarised): 1.9 min (bands at 16 k-points) and 1.9 min (bands at 25 k-points) on 16 vCPUs (AMD EPYC).", "Together these used 3.2 vCPU-hours."]}}